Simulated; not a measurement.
{"formula": "PtPS", "space_group": "P2_13", "property": "optical response and colour of a metal", "method": {"name": "r²SCAN", "program": "our DFT code", "known_error": "In our tests on 21 metals, its reflectance near 633 nm missed the measured one by 4 percentage points in the median, but by 19 to 28 in copper, TiN and AuAl₂, and in an earlier test by 38 in VN."}, "notes": ["The spectrum is that of independent particles, without local fields or spin–orbit coupling. The free electrons' damping isn't calculated, but taken as 0.1 eV. The transitions between bands are smeared by 0.1 eV, and their lifetimes, which would smooth peaks and dips, are left out.", "A reflectance is a flat surface's at normal incidence, and the colour is that of its mirror reflection in daylight. They and ε are means over polarisations. The film is free-standing and has that mean ε, and the sunlight is AM1.5G. The sphere is far smaller than the wavelength, and a value for a range is a mean over photon energy. The dip is the lowest clear local minimum from 390 to 750 nm, and its place is only rough.", "The lowest plasmon is taken as the first energy at which ε₁ rises through zero with an ε₂ under 2, or under 5 if that zero is sharp. The strongest peak of energy loss can lie far higher. Over 8 eV ε₁ often grazes zero, so the plasmon can be many eV wide, and another zero could have counted. Its energy hasn't been tested against measurement."], "values": {"unscreened_plasma_energy_of_free_electrons_eV": 2.66, "lowest_plasmon_eV": 21.21, "interband_onset_eV": null, "reflectance_percent": {"450 nm": 35, "550 nm": 30, "633 nm": 17, "650 nm": 20}, "permittivity_at_633_nm": {"ε1": 2.9, "ε2": 3.3}, "dip_in_reflectance": {"wavelength_nm": 630, "reflectance_percent": 17}, "interband_ε2": {"0.5 eV": 107, "0.75 eV": 33, "1 eV": 24, "1.25 eV": 17, "1.5 eV": 8.0, "2 eV": 2.9, "3 eV": 11, "5 eV": 8.4}, "colour_CIELAB": {"L*": 60, "a*": -11, "b*": -11, "C*": 16}, "sunlight_absorbed_by_an_opaque_piece_percent": 52, "daylight_through_a_10_nm_film_percent": 57, "absorption_of_a_small_sphere_in_water_um2_per_um3": {"400 to 700 nm": 9.8, "700 to 1350 nm": 13}, "mean_interband_ε2_from_800_to_2500_nm": 28}, "structure": {"cell": {"a": 5.841}, "sites": [["Pt", "4a", 0.0144, 0.0144, 0.0144], ["P", "4a", 0.6076, 0.6076, 0.6076], ["S", "4a", 0.397, 0.397, 0.397]], "relaxed_in": "r²SCAN", "starting_structure": "a calculated one from the Alexandria database"}, "ground_state": {"method": "r²SCAN", "program": "our DFT code", "energy_above_hull_meV_per_atom": 112, "magnetic_order": "none"}, "repeats": [{"of": "a metal's optical spectrum", "report": ["Where the record gives no value, any figure that this repeat has for it isn't a value either.", "Optical spectrum by independent particles, in VASP with r²SCAN, on the structure that r²SCAN relaxed in our DFT code, without local fields or spin–orbit coupling. It takes from our DFT code what the highest bands add to ε₁. The free electrons' damping isn't calculated, but taken as 0.1 eV. VASP smears the transitions by 0.22 eV, against 0.1 in our DFT code, so more of the lowest ones' absorption can show at 0.5 eV.", "The free electrons' plasma energy is 2.77 eV. The mean ε₁ first rises through zero at 0.27 eV, but with an ε₂ of 127 that is too damped to count as a plasmon. The lowest zero that is sharp, or has little loss, is the plasmon at 21.23 eV.", "The transitions between bands give a mean ε₂ of 90 at 0.5 eV, 25 at 1 eV, 4.6 at 2 eV, 12 at 3 eV and 8.5 at 5 eV. Up to 8 eV, it has peaks of 18 at 3.4 eV and 9.3 at 6.9 eV. It is already over 1 at 0.3 eV, the lowest energy that is looked at, so no onset is given. A clear window, in which it stays under 1 just above the plasmon, is looked for only where the plasmon lies under 5 eV.", "At 633 nm (1.96 eV) the mean ε is 4.0 + 4.8i, which carries no surface plasmon at this wavelength, so that the quality −ε₁/ε₂ counts as 0, and a flat surface reflects 23%, as a mean over polarisations.", "It reflects 36% at 450 nm, 30% at 550 nm and 24% at 650 nm, with a dip to 23% at 626 nm. In daylight that is a lightness L* of 61, with a* = −4 (red is positive and green negative) and b* = −10 (yellow is positive and blue negative), for a chroma of 11.", "An opaque piece absorbs 53% of sunlight (AM1.5G), and a free film 10 nm thick would pass 53% of daylight.", "A sphere of it in water, far smaller than the wavelength, has a cross-section for absorption, in μm² for each μm³, of 10 from 400 to 700 nm and 12 from 700 to 1350 nm, as means over photon energy. Between 0.5 and 5 eV its most prominent peak is at 1.66 eV, where it is 23 and ε is −1.1 + 7.0i. By 5 eV it has risen further, to 45. The sphere's plasmon needs ε₁ near −3.5 and a small ε₂.", "From 800 to 2500 nm the transitions between bands give a mean ε₂ of 31. Within that range their ε₂ is 90 at 0.5 eV, 42 at 0.75 eV, 25 at 1 eV, 16 at 1.25 eV and 9.1 at 1.5 eV.", "These values are from the mean of the spectra on several k-meshes, whose plasma energies are 2.7, 2.8 and 2.8 eV."]}], "notes_on_the_results": {"notes": ["The mean ε₁ first rises through zero at 0.18 eV, but with an ε₂ of 180 that is too damped to count as a plasmon. The lowest zero that is sharp, or has little loss, is the plasmon at 21.21 eV.", "Up to 8 eV, the mean ε₂ of the transitions between bands has local peaks of 20 at 3.4 eV and 9.5 at 6.7 eV. It is already over 1 at 0.3 eV, the lowest energy that is looked at, so no onset is given. A clear window, in which it stays under 1 just above the plasmon, is looked for only where the plasmon lies under 5 eV.", "Between 0.5 and 5 eV, a small sphere of it in water absorbs with its most prominent peak at 1.72 eV, where its cross-section for each volume is 26 μm² per μm³ and ε is −1.0 + 6.0i. By 5 eV that cross-section has risen further, to 45. The sphere's plasmon needs ε₁ near −3.5 and a small ε₂.", "The remaining notes are on the crystal's structure and ground state.", "The crystal lies 112 meV per atom above another structure of this formula, one built by analogy with a form of PdPS, in space group Pbcn."]}, "run_times": {"this_property": ["Our DFT code, r²SCAN single point with independent-particle optics (12 atoms, 432 k-points, 140 bands, k·p interpolation between the k-points): 2.4 min on 4 vCPUs (Intel Xeon)."]}}